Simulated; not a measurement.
{"series": "Exchange of hydroxide, oxide or water for H₃PO₄, to give M(IV) with 2 × phosphate, at a net charge of 0", "what_changes": "the element M", "about": "These values are gathered from the members' own records, and the series may have further members that aren't given here. A pair of members is compared in the methods that have both. The methods disagree on it if two put it in opposite orders, each by more than any stated margin, and it's otherwise too close to tell if one is within that margin. Signs are counted likewise. A percentage is null where the mean size is within the margin. Agreement between methods doesn't show that they're right.", "quantities": [{"quantity": "log₁₀ K of exchange, with 12 outer waters", "methods_and_checks": ["Single points in def2-TZVPD and SMD water, with any CCSD(T) in a local approximation (DLPNO) and near its basis limit, on B3LYP-D4's structures and vibrations of the lowest forms that a learned potential proposed, at 25 °C. Any CCSD(T) has ωB97M-V's outer waters. All methods share their arrangements, which scatter by about 6 kJ/mol a solute, so small differences between members may be chance. We found too few measured constants of this sort to check it. As a rough guide, this is the check of our binding constants. Against 553 binding constants that were measured, or follow from measured constants, ωB97M-V's values with 12 outer waters were 2.5 powers of ten off on average (50% of their mean size), with a mean error of +1.8."], "members": [{"member": "Ti", "note": "[TiO(HPO₄)(H₂O)₄] + H₃PO₄ ⇌ [TiO(H₂PO₄)₂(H₂O)₃] + H₂O.", "ωB97M-V": 5.2, "PBE0-D3(BJ)": 2.7, "r²SCAN-D4": 2.0}, {"member": "Ge", "note": "[Ge(H₂PO₄)(OH)₃(H₂O)] + H₃PO₄ ⇌ [Ge(H₂PO₄)₂(OH)₂(H₂O)] + H₂O. Its record lists a doubt.", "ωB97M-V": 1.8, "PBE0-D3(BJ)": 3.0, "r²SCAN-D4": 2.4, "CCSD(T)": 1.3}, {"member": "Zr", "note": "[Zr(HPO₄)(OH)₂(H₂O)₃] + H₃PO₄ + H₂O ⇌ [Zr(HPO₄)(H₂PO₄)(OH)(H₂O)₅].", "ωB97M-V": 6.5, "PBE0-D3(BJ)": 3.2, "r²SCAN-D4": 4.2}, {"member": "Sn", "note": "[Sn(H₂PO₄)(OH)₃(H₂O)₂] + H₃PO₄ ⇌ [Sn(H₂PO₄)₂(OH)₂(H₂O)₂] + H₂O.", "ωB97M-V": 1.7, "PBE0-D3(BJ)": 1.6, "r²SCAN-D4": 0.5}, {"member": "Hf", "note": "[Hf(HPO₄)(OH)₂(H₂O)₃] + H₃PO₄ ⇌ [Hf(HPO₄)(H₂PO₄)(OH)(H₂O)₃] + H₂O.", "ωB97M-V": 5.9, "PBE0-D3(BJ)": 4.5, "r²SCAN-D4": 3.0}], "agreement": {"margin": 0.5, "all methods": {"on_each_member's_sign": {"agree": 4, "disagree": 0, "too_close_to_tell": 1}, "on_each_pair's_order": {"agree": 5, "disagree": 1, "too_close_to_tell": 4}}, "PBE0-D3(BJ) against ωB97M-V": {"on_each_member's_sign": {"agree": 5, "disagree": 0}, "on_each_pair's_order": {"agree": 5, "disagree": 1, "too_close_to_tell": 4}, "mean_difference": -1.22, "mean_absolute_difference_as_percent_of_the_mean_size": 40.3, "mean_absolute_difference_in_changes_between_members_as_percent_of_their_mean_size": 83.2}, "r²SCAN-D4 against ωB97M-V": {"on_each_member's_sign": {"agree": 4, "disagree": 0, "too_close_to_tell": 1}, "on_each_pair's_order": {"agree": 8, "disagree": 0, "too_close_to_tell": 2}, "mean_difference": -1.8, "mean_absolute_difference_as_percent_of_the_mean_size": 48.3, "mean_absolute_difference_in_changes_between_members_as_percent_of_their_mean_size": 67.9}}}, {"quantity": "log₁₀ K of exchange, with no outer waters", "methods_and_checks": ["Single points in def2-TZVPD and SMD water, with any CCSD(T) in a local approximation (DLPNO) and near its basis limit, on B3LYP-D4's structures and vibrations of the lowest forms that a learned potential proposed, at 25 °C. Each species' form was chosen by ωB97M-V, allowing for outer waters, and so needn't be its lowest without them, or in another method. We found too few measured constants of this sort to check it. As a rough guide, this is the check of our binding constants. Against 553 binding constants that were measured, or follow from measured constants, ωB97M-V's values with no outer waters were 9.3 powers of ten off on average (185% of their mean size), with a mean error of +9.3."], "members": [{"member": "Ti", "note": "[TiO(HPO₄)(H₂O)₄] + H₃PO₄ ⇌ [TiO(H₂PO₄)₂(H₂O)₃] + H₂O.", "ωB97M-V": 9.6, "PBE0-D3(BJ)": 9.7, "r²SCAN-D4": 9.2, "LC-ωPBE-D3(BJ)": 10.0}, {"member": "Ge", "note": "[Ge(H₂PO₄)(OH)₃(H₂O)] + H₃PO₄ ⇌ [Ge(H₂PO₄)₂(OH)₂(H₂O)] + H₂O. Its record lists a doubt.", "ωB97M-V": 0.7, "PBE0-D3(BJ)": 1.4, "r²SCAN-D4": 1.2, "LC-ωPBE-D3(BJ)": 1.1, "CCSD(T)": 0.3}, {"member": "Zr", "note": "[Zr(HPO₄)(OH)₂(H₂O)₃] + H₃PO₄ ⇌ [Zr(HPO₄)(H₂PO₄)(OH)(H₂O)₄].", "ωB97M-V": 7.1, "PBE0-D3(BJ)": 8.1, "r²SCAN-D4": 7.9, "LC-ωPBE-D3(BJ)": 8.0}, {"member": "Sn", "note": "[Sn(H₂PO₄)(OH)₃(H₂O)₂] + H₃PO₄ ⇌ [Sn(H₂PO₄)₂(OH)₂(H₂O)₂] + H₂O.", "ωB97M-V": 8.4, "PBE0-D3(BJ)": 9.5, "r²SCAN-D4": 9.1, "LC-ωPBE-D3(BJ)": 9.6}, {"member": "Hf", "note": "[Hf(HPO₄)(OH)₂(H₂O)₃] + H₃PO₄ ⇌ [Hf(HPO₄)(H₂PO₄)(OH)(H₂O)₃] + H₂O.", "ωB97M-V": 10.0, "PBE0-D3(BJ)": 10.5, "r²SCAN-D4": 9.8, "LC-ωPBE-D3(BJ)": 10.9}], "agreement": {"margin": 0.5, "all methods": {"on_each_member's_sign": {"agree": 4, "disagree": 0, "too_close_to_tell": 1}, "on_each_pair's_order": {"agree": 8, "disagree": 0, "too_close_to_tell": 2}}, "PBE0-D3(BJ) against ωB97M-V": {"on_each_member's_sign": {"agree": 5, "disagree": 0}, "on_each_pair's_order": {"agree": 8, "disagree": 0, "too_close_to_tell": 2}, "mean_difference": 0.68, "mean_absolute_difference_as_percent_of_the_mean_size": 9.5, "mean_absolute_difference_in_changes_between_members_as_percent_of_their_mean_size": 11.8}, "r²SCAN-D4 against ωB97M-V": {"on_each_member's_sign": {"agree": 5, "disagree": 0}, "on_each_pair's_order": {"agree": 8, "disagree": 0, "too_close_to_tell": 2}, "mean_difference": 0.28, "mean_absolute_difference_as_percent_of_the_mean_size": 7.3, "mean_absolute_difference_in_changes_between_members_as_percent_of_their_mean_size": 15.6}, "LC-ωPBE-D3(BJ) against ωB97M-V": {"on_each_member's_sign": {"agree": 5, "disagree": 0}, "on_each_pair's_order": {"agree": 8, "disagree": 0, "too_close_to_tell": 2}, "mean_difference": 0.76, "mean_absolute_difference_as_percent_of_the_mean_size": 10.6, "mean_absolute_difference_in_changes_between_members_as_percent_of_their_mean_size": 10.0}}}, {"quantity": "the product's shortest bond from the centre to that ligand, in Å", "methods_and_checks": ["B3LYP-D4 in C-PCM water, with no outer waters. Each species' form was chosen by ωB97M-V, allowing for outer waters, and so needn't be its lowest without them, or in another method."], "members": [{"member": "Ti", "note": "In [TiO(H₂PO₄)₂(H₂O)₃].", "B3LYP-D4": 1.958}, {"member": "Ge", "note": "In [Ge(H₂PO₄)₂(OH)₂(H₂O)].", "B3LYP-D4": 1.826}, {"member": "Zr", "note": "In [Zr(HPO₄)(H₂PO₄)(OH)(H₂O)₄].", "B3LYP-D4": 2.078}, {"member": "Sn", "note": "In [Sn(H₂PO₄)₂(OH)₂(H₂O)₂].", "B3LYP-D4": 2.069}, {"member": "Hf", "note": "In [Hf(HPO₄)(H₂PO₄)(OH)(H₂O)₃].", "B3LYP-D4": 2.131}]}]}